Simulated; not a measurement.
{"formula": "Rb2LiYF6", "space_group": "Fm-3m", "property": "orbital make-up of the electronic states", "method": {"name": "r²SCAN, with Löwdin's projections of the states", "program": "our DFT code", "known_error": "In our tests on 61 crystals, our DFT code and VASP agreed within 0.05 eV on a centre and 1 point on a share nine times in ten, but another choice of orbitals often changes a share by 10 to 60% of itself, and typically moves a centre by 0.1 eV, or by 0.3 for an early metal's d and 0.7 for a metal's p."}, "notes": ["Our DFT code projects the states on free atoms' orbitals, made orthogonal by Löwdin's method, and our own script averages over energy, so counts and shares are approximate.", "A shell's centre is the mean energy of the middle 80% of its filled states, over all its element's atoms, and its marks are the means around their 10% and 90% points. Its count includes its share of the bonds, so a formally empty shell has one too.", "What a shell has below the lowest energy that is counted, as in the 2s bands of N, O and F, is left out, so its count can be short.", "Energies are from the valence-band top, and states are counted down to −12 eV, or −17 for Rb 4p. A shell may have gaps between its marks, so its centre is a mean and needn't be a level. Weight in a distant band can pull a mark far out, and the centre too.", "The shares of the highest filled and the lowest empty state are means over any states that are degenerate with them. Those within 0.3 eV can differ, since a flatter band nearby can outweigh that state.", "The d shell of Y is wide enough to take in part of the neighbours' states, so its weight in the filled states can be too high.", "These states are calculated without spin–orbit coupling, which would split Rb 4p.", "The remaining notes are on the crystal's structure and ground state.", "The gap of a halide in r²SCAN is typically 25 to 35% too narrow, by our tests."], "caution": "Some of these results are doubtful; see the notes after them.", "structure": {"cell": {"a": 8.528}, "sites": [["Rb", "8c", 0.25, 0.25, 0.25], ["Li", "4a", 0, 0, 0], ["Y", "4b", 0.5, 0.5, 0.5], ["F", "24e", 0.2459, 0, 0]], "relaxed_in": "r²SCAN", "starting_structure": "a calculated one from the Materials Project"}, "values": {"filled_shells": {"Rb 4p": {"electrons_per_atom": 5.9, "centre_eV": -6.71, "lower_mark_eV": -6.8, "upper_mark_eV": -6.5}, "Y 4d": {"electrons_per_atom": 1.1, "centre_eV": -1.41, "lower_mark_eV": -3.6, "upper_mark_eV": -0.8}, "F 2p": {"electrons_per_atom": 5.7, "centre_eV": -0.78, "lower_mark_eV": -1.7, "upper_mark_eV": -0.2}}, "shares_within_0.3_eV_of_the_valence_band_top_percent": {"F 2p": 98, "the rest": 1}, "shares_within_0.3_eV_of_the_conduction_band_bottom_percent": {"F 2p": 1, "the rest": 99}, "shares_of_the_highest_filled_state_percent": {"F 2p": 100}, "shares_of_the_lowest_empty_state_percent": {"the rest": 100}}, "ground_state": {"method": "r²SCAN", "program": "our DFT code", "energy_above_hull_meV_per_atom": 30, "magnetic_order": "none"}, "notes_on_the_results": {"notes": ["The highest energy at which Rb 4p holds most of the states is −6.53 eV, and the next band begins 4.30 eV above that.", "The rest of the states lies in shells that aren't named, such as most elements' outer s, or in no orbital, as between the atoms. At the conduction-band bottom it is so large that the named shells are a poor description. Most metals' empty p shells aren't projected on, so their neighbours' counts and shares take in part of that weight."]}, "run_times": {"this_property": ["Our DFT code, r²SCAN single point with density of states (10 atoms, 5×5×5 k-mesh, 11×11×11 k-mesh for the density of states): 7 s on 16 vCPUs (Intel Xeon)."]}}